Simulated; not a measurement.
{"formula": "ZrMnSn", "space_group": "P6_3/mmc", "property": "Mössbauer parameters", "of": {"nucleus": "119Sn"}, "method": {"name": "r²SCAN", "program": "dft", "known_error": "In our tests its isomer shifts missed 27 measured ones by 0.12 mm/s on average, and its splittings were typically a quarter off, and too large for tin(II)."}, "notes": ["The parameters are for atoms at rest. Velocities are for the γ ray of 23.87 keV. The splitting has the sign of eQVzz, for the excited level's tabulated quadrupole moment Q of −132 mb (Stone, IAEA, INDC(NDS)-0833, 2021).", "The hyperfine field rests on the calculated magnetic order, leaves out its orbital and dipolar parts, and isn't given as a value. At Sb in Pd₂MnSb it was 15% too large (Phys. Rev. C 13, OSTI 7362589).", "The isomer shift is against CaSnO₃ or SnO₂, from the density at the nucleus by a straight line that is fitted to the measured shifts of 27 sites. How well it ranks similar crystals hasn't been tested.", "Spin–orbit coupling is left out, which can move the gradients at and beside Sn. In our tests it moved some heavy elements' by next to nothing, and Bi's in Bi₂Se₃ by over half.", "The gradients are those of the magnetic state, whose order, uneven filling of the orbitals or slight distortion can give a site a gradient or an asymmetry that the structure's symmetry forbids.", "The remaining notes are on the crystal's structure and ground state.", "r²SCAN can give a metal moments that are too large, or that the real one lacks, and can choose the wrong order.", "r²SCAN's large moments on Mn made several metals' volumes over 5% too large in our tests."], "caution": "The crystal's structure or ground state is in some doubt; see the notes after the results.", "values": {"sites": {"Sn": {"isomer_shift_mm_per_s": 1.57, "quadrupole_splitting_mm_per_s": -0.9, "Vzz_1e21_V_per_m2": 10.9, "asymmetry": 0, "Vzz_axis": "along c", "contact_hyperfine_field_T": null}}}, "structure": {"cell": {"a": 4.698, "c": 6.145}, "sites": [["Zr", "2a", 0, 0, 0], ["Mn", "2c", "1/3", "2/3", 0.25], ["Sn", "2d", "1/3", "2/3", 0.75]], "relaxed_in": "r²SCAN", "starting_structure": "a calculated one from the Alexandria database"}, "ground_state": {"method": "r²SCAN", "program": "dft", "energy_above_hull_meV_per_atom": 43, "magnetic_order": "ferromagnetic"}, "notes_on_the_results": {"notes": ["At Sn the calculation gives a contact hyperfine field of +9.7 T, counted as positive along the crystal's net spin moment.", "By Löwdin's projections, Sn's valence shell holds 1.39 s and 3.39 p electrons, of which the p orbital along the axis of Vzz holds 1.09 electrons, and the two across it 1.15 each on average. These counts move charge from anions to cations, so they compare only between sites with like neighbours, and to about 0.03 electron. In our tests an imbalance of under 0.2 electron followed the gradient poorly. In a few test crystals an s electron was worth about +3.6 mm/s of shift, and a p electron −0.4.", "The remaining notes are on the crystal's structure and ground state.", "The crystal lies 43 meV per atom above another structure of this formula, one from our own calculations in space group P-62m."]}, "run_times": {"this_property": ["r²SCAN single point with electric field gradients, 2 runs (6 atoms, spin-polarised): 14 s (2,156 k-points) and 57 s (4,200 k-points) on 16 vCPUs.", "r²SCAN single point (6 atoms, 968 k-points, spin-polarised): 64 s on 4 vCPUs (Intel Xeon).", "Together these used 23 vCPU-minutes."]}}